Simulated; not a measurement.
{"step": "Ti(NH3)F* → TiF* + NH3*", "face": "TiN(100)", "about": "Part of a network of reactions for the thermal atomic layer deposition of TiN on itself. The slab was cut from the crystal at rev-vdW-DF2's lattice (a = 4.230 Å), and is 6.4 Å thick, with its lowest 50% of atoms held and N and Ti outermost. In rev-vdW-DF2 it had the lowest surface energy of 6 endings with the film's own formula, of 6 low-index faces that aren't polar, each in its smallest cell. In rev-vdW-DF2's tests of this slab with Cl, CO and an adatom, a finer k-mesh than the energies' moved an energy of adsorption by up to 0.03 eV (1.4%), a wider cell (where the site was the same) by 0.010 eV (0.5%), and more held layers by 0.12 eV (6.2%), where the percentages are of those energies' mean size. Its low work function can bring the program's warning of density in the vacuum, but 7.5 Å more vacuum moved the energies of NH₃, NH₂ and Br by under 0.001 eV (0.1% of their binding). Vibrations are taken on a rigid slab, so by the reduced mass the stretch of a bond to one of its N, other than H's, can be a quarter or more too low.", "method": "Plane-wave PAW DFT in our DFT code. rev-vdW-DF2 made the structures and vibrations, from starts that learned potentials proposed, and r²SCAN+rVV10, optB88-vdW and RPBE are single points on those structures. optB88-vdW is close kin to rev-vdW-DF2, so their agreement shows little, and RPBE has no dispersion, so it binds large fragments too weakly. A star marks what is adsorbed. Each fragment is alone in its cell on a clean face, where a film that grows is crowded and rough. Energies are electronic, with no zero-point energy unless they say so. The slab is Ti48N48, with its lowest 48 atoms held, in a cell of 1.07 nm² by 25 Å, with a dipole correction. Its k-mesh is 2×2 shifted for structures and 3×3 for energies, which are extrapolated from a Gaussian smearing of 0.2 eV. Each energy had a search for lower electronic states. rev-vdW-DF2's also tested for a magnet, and the other methods have spin only where it found one. Wavenumbers are with the slab held still, so by the reduced mass the stretch of a bond to one of its atoms is too low, by up to about half where that atom is much the lighter. Reactants and products are each at their lowest found, and apart, from runs that aren't among those timed here. Atoms count as bonded within 1.22 times the sum of their covalent radii plus 0.1 Å, and hollows of different stacking aren't told apart.", "search": "The learned potential PET-MAD began 18 scans and 40 guesses with the bonds half made, and refined the lowest, which it also tried at 24 other places. Another learned potential climbed from 32 copies of the lowest tops. DFT tried 4 of the lowest paths, and a lower one may exist. Moves between sites and conformers are taken to be faster than the step. One calculator jumped between all these structures, which is the likely cause of any warning on its trajectory's energy.", "known_errors": ["Against 15 barriers of small molecules on Ru, Rh, Ir and NiAl, derived from measurements (three are those of functionals that match molecular beams, one of them RPBE), the mean absolute error was 0.41 eV (46% of the mean size) in rev-vdW-DF2, 0.50 (55%) in r²SCAN+rVV10, 0.35 (39%) in optB88-vdW and 0.16 (18%) in RPBE. On average rev-vdW-DF2 put the 7 from the gas 0.56 eV (77%) too low, the 5 splittings on the surface 0.29 eV (31%) too low and the 3 recombinations 0.28 eV (22%) too high. In rev-vdW-DF2, 29 differences between them of over 0.2 eV (0.87 on average) were 58% off, and 86% had the right sign. So rev-vdW-DF2 missed our pass mark (0.2 eV and 25%, with differences under 50% off and 85% right in sign). RPBE met it. Trends between faces are barely tested. No measured case had a halogen, a precursor or a large ligand, or was on Mo or a silicide.", "In all 26 whole reactions that were checked against tabulated enthalpies (of metal halides, carbonyls and RuO₄), all four methods put the way from the gaseous precursor to the film too far uphill, by a mean 1.6 to 1.9 eV a molecule (47% to 57% of the mean size). Their spread doesn't show this error, and how it's shared among the steps is unknown.", "A random 162 steps were searched again on PET-MAD alone, about three times as hard and from another seed. In rev-vdW-DF2 its top was over 0.1 eV lower (about 14% of a typical barrier) in 24, and that much higher in 11. Only 10 of the lower ones were converged saddles that lead to the products, and those were at most 0.5 eV lower.", "As a test of the program alone, VASP made r²SCAN+rVV10 single points on the same structures for 1099 steps of smaller fragments without spin. Its barriers differed from our DFT code's by a mean 0.004 eV (0.6% of their mean size), and by at most 0.03."], "outcome": "The top is a saddle that was converged on DFT's forces, with a negative curvature along its mode. DFT relaxations from its two sides gave the structures before and after it. Those could stop at 0.05 eV/Å, so either may be a shelf and no true minimum.", "top_above_the_reactants_eV": {"rev-vdW-DF2": 0.58, "r²SCAN+rVV10": 0.61, "optB88-vdW": 0.58, "RPBE": 0.4, "range": "0.21 eV, 39% of their mean size (0.03 eV without RPBE)"}, "reaction_energy_eV": {"rev-vdW-DF2": 0.33, "r²SCAN+rVV10": 0.39, "optB88-vdW": 0.34, "RPBE": 0.22, "range": "0.17 eV, 53% of their mean size (0.06 eV without RPBE)", "signs": "agree"}, "rates": {"about": "By transition-state theory, at kT/h over the highest in free energy of the top and the two sides, with no tunnelling, diffusion or count of equivalent paths. Where two fragments meet, a constant is per site, and is to be multiplied by both coverages. The adsorbate's atoms vibrate harmonically on a rigid slab, with imaginary modes and those under 50 cm⁻¹ raised to that, which understates the entropy of what is loosely bound.", "°C": [200, 300, 400], "forward": {"rev-vdW-DF2_zero_point_change_to_the_top_eV": -0.01, "rev-vdW-DF2_prefactor_over_the_top_at_300_°C_per_s": "8.0e+12", "log10_rate_constant_per_s": {"rev-vdW-DF2": [6.8, 7.9, 8.7], "r²SCAN+rVV10": [6.5, 7.6, 8.4], "optB88-vdW": [6.9, 8.0, 8.7], "RPBE": [8.8, 9.5, 10.1], "range": [2.3, 1.9, 1.7], "range_without_RPBE": [0.4, 0.4, 0.3]}}, "backward": {"rev-vdW-DF2_zero_point_change_to_the_top_eV": -0.03, "rev-vdW-DF2_prefactor_over_the_top_at_300_°C_per_s": "3.5e+12", "log10_rate_constant_per_s": {"rev-vdW-DF2": [10.2, 10.6, 10.9], "r²SCAN+rVV10": [10.5, 10.9, 11.1], "optB88-vdW": [10.3, 10.8, 11.1], "RPBE": [11.0, 11.3, 11.5], "range": [0.8, 0.7, 0.6], "range_without_RPBE": [0.3, 0.3, 0.2]}}}, "in_rev-vdW-DF2": {"apart": {"Ti(NH3)F*": "Ti to 1 N and 4 Ti; F to 1 Ti", "TiF*": "Ti to 2 N and 2 Ti", "NH3*": "N to 1 Ti"}, "along_the_path": {"before": {"eV_against_the_top_on_the_structures_mesh": -0.4, "parting_Ti1–N3_Å": 2.24, "bonded": "Ti to 2 N and 2 Ti"}, "top": {"eV_against_the_top_on_the_structures_mesh": 0.0, "parting_Ti1–N3_Å": 2.75, "bonded": "Ti to 2 N and 2 Ti"}, "after": {"eV_against_the_top_on_the_structures_mesh": -0.45, "parting_Ti1–N3_Å": 3.52, "bonded": "Ti to 2 N and 2 Ti; N to 1 Ti"}}, "at_the_top": {"bonds_to_the_slab_Å": {"Ti1–N(s)": [2.05, 2.13], "Ti1–Ti(s)": [2.48, 2.53]}, "own_bonds_Å": {"Ti1–F2": 1.86, "N3–H4": 1.02, "N3–H5": 1.02, "N3–H6": 1.03}, "bader_charge_e": 0.58, "bader_charges_e": {"Ti1": 1.3, "F2": -0.74, "N3": -1.1, "H4": 0.35, "H5": 0.36, "H6": 0.4}, "work_function_eV": {"clean": 3.17, "with_it": 3.51}, "d_band_centre_of_the_bonded_atoms_when_clean_eV": 0.8, "largest_move_of_a_slab_atom_Å": 0.23, "wavenumbers_cm-1": "152i 58 63 110 135 166 186 237 251 371 416 611 1116 1592 1612 3294 3405 3448", "structure_Å": "Ti1 0.00 0.00 1.66; F2 -0.13 -0.24 3.50; N3 2.25 1.16 2.73; H4 2.46 2.14 2.95; H5 3.13 0.64 2.74; H6 1.69 0.79 3.51; Ti(s) 1.29 -1.07 -0.17; Ti(s) -1.55 0.85 -0.15; N(s) 0.65 1.10 0.05; N(s) -0.89 -1.25 0.18"}}, "notes_on_the_results": {"doubts": ["The minimum just after the top lies 0.20 eV below the products apart, so the way back from there is that much higher."]}, "run_times": ["a search for a fragment's poses with the learned potential PET-MAD (102 atoms): 333 s on 16 vCPUs (AMD EPYC).", "a search for a step's saddles with the learned potential PET-MAD (102 atoms): 1,244 s on 16 vCPUs (AMD EPYC).", "rev-vdW-DF2 search for a saddle and its ends in our DFT code, with the learned potential PET-MAD choosing the steps, 2 runs (102 atoms): 919 to 3,118 s each on 16 vCPUs (Intel Xeon).", "rev-vdW-DF2 relaxation of a slab in our DFT code (96 atoms): 72 s on 16 vCPUs (Intel Xeon).", "rev-vdW-DF2 single point on a slab in our DFT code, with a search for lower electronic states, 3 runs (96 to 102 atoms): 53 to 574 s each on 16 vCPUs (AMD EPYC, Intel Xeon).", "r²SCAN+rVV10 single point on a slab in our DFT code, with a search for lower electronic states, 2 runs (96 to 102 atoms): 141 to 170 s each on 16 vCPUs (AMD EPYC).", "optB88-vdW single point on a slab in our DFT code, with a search for lower electronic states, 2 runs (96 to 102 atoms): 53 to 101 s each on 16 vCPUs (AMD EPYC, Intel Xeon).", "RPBE single point on a slab in our DFT code, with a search for lower electronic states, 2 runs (96 to 102 atoms): 125 to 169 s each on 16 vCPUs (Intel Xeon).", "searches for saddles and their ends with a learned potential, and not DFT (102 atoms): 48 s on one shared H100.", "rev-vdW-DF2 force constants of an adsorbate by finite differences in our DFT code (102 atoms): 815 s on 16 vCPUs (AMD EPYC)."]}